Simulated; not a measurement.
{"formula": "C20H22O4", "space_group": "C2", "property": "band gap under pressure", "method": {"name": "r²SCAN+rVV10, from cells of slightly less and more volume with the shape and atoms relaxed, at 0 K", "program": "dft", "known_error": "In our tests of r²SCAN on nine mostly stiff crystals without moments, the gap's dE/d ln V was on average 1.0 eV from the measured one and its dE/dP 7 meV per GPa, though a soft crystal's error per GPa can be many times that."}, "notes": ["Its molecules, chains or layers are only weakly bound to one another, so the modulus, and any slope per GPa, is rough."], "caution": "Some of these results are doubtful; see the notes after them.", "structure": {"cell": {"a": 10.099, "b": 6.339, "c": 12.693, "beta": 92.92}, "sites": [["C", "4c", 0.0508, 0, 0.0431], ["C", "4c", 0.0505, 0.6147, 0.683], ["C", "4c", 0.0749, 0.1704, 0.1041], ["C", "4c", 0.1178, 0.2405, 0.655], ["C", "4c", 0.1384, 0.8125, 0.0601], ["C", "4c", 0.1694, 0.4638, 0.6768], ["C", "4c", 0.1778, 0.1725, 0.1904], ["C", "4c", 0.2252, 0.8056, 0.1562], ["C", "4c", 0.2448, 0.9712, 0.2216], ["C", "4c", 0.2538, 0.5292, 0.5845], ["H", "4c", 0.0121, 0.599, 0.3896], ["H", "4c", -0.0101, 0.5737, 0.7487], ["H", "4c", 0.0198, 0.3166, 0.0925], ["H", "4c", 0.0585, 0.2396, 0.5806], ["H", "4c", 0.0545, 0.1855, 0.7165], ["H", "4c", 0.0825, 0.778, 0.691], ["H", "4c", 0.1607, 0.9249, 0.4217], ["H", "4c", 0.1985, 0.1275, 0.649], ["H", "4c", 0.1933, 0.5173, 0.511], ["H", "4c", 0.2113, 0.1911, 0.407], ["H", "4c", 0.2269, 0.1548, 0.8297], ["O", "4c", 0.1405, 0.6709, 0.9945], ["O", "4c", 0.203, 0.3394, 0.2358]], "relaxed_in": "r²SCAN+rVV10", "starting_structure": "a measured one from the Crystallography Open Database"}, "values": {"gap_slope_with_pressure_meV_per_GPa": -66.3, "gap_slope_with_log_volume_eV": 0.77, "least_direct_gap_slope_with_log_volume_eV": 0.66, "hydrostatic_bulk_modulus_GPa": 11.6}, "ground_state": {"method": "r²SCAN+rVV10", "program": "dft", "energy_above_hull_meV_per_atom": 205, "band_gap_eV": 1.62, "magnetic_order": "none"}, "notes_on_the_results": {"notes": ["With 2% less and more volume (steps of 0.02 in ln V), and the shape and atoms relaxed, the pressure changes by +0.25 and −0.21 GPa, which is a bulk modulus of 11.6 GPa. Each 1% of volume changes a by 0.34%, b by 0.30% and c by 0.38%, and the angles too.", "The r²SCAN+rVV10 gap changes by −16 meV when squeezed and by +15 meV when stretched, so dE/d ln V is 0.77 eV and dE/dP is −66.3 meV per GPa.", "The least direct gap changes by −13 meV when squeezed and by +13 meV when stretched, so its dE/d ln V is 0.66 eV and its dE/dP is −56.6 meV per GPa.", "A slope of under 1 eV in the volume is within the method's error, so even its sign is unsure.", "The remaining notes are on the crystal's structure and ground state.", "Its volume ends 7% smaller than in the measured structure from which it began. The calculation leaves out thermal and zero-point expansion.", "In our tests on crystals of molecules, so narrow a gap in r²SCAN+rVV10 was typically 25 to 40% narrower than HSE06's, which may itself be too narrow."]}, "run_times": {"this_property": ["r²SCAN+rVV10 relaxation in a fixed cell, 9 runs (46 atoms, 96 k-points): from 26 s (4 steps) to 1.7 min (9 steps) on 16 vCPUs, summing to 8.8 min.", "r²SCAN+rVV10 single point with band energies, 3 runs (46 atoms, 24 k-points, bands at 35 k-points): 9 to 18 s each on 16 vCPUs (Intel Xeon), summing to 43 s.", "Together these used 2.5 vCPU-hours."]}}